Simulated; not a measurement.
{"step": "Ir(EtCp)(CO)2* + O* → Ir(EtCp)(CO)* + CO2*", "abbreviations": {"EtCp": "ethylcyclopentadienyl, C7H9"}, "face": "Ir(111)", "about": "Part of a network of reactions for the thermal atomic layer deposition of Ir on itself. The slab was cut from the crystal at rev-vdW-DF2's lattice (a = 3.859 Å), and is 11.1 Å thick, with its lowest 67% of atoms held. In rev-vdW-DF2's tests of this slab with Cl, CO and an adatom, a finer k-mesh than the energies' moved an energy of adsorption by up to 0.02 eV (1.0%), a wider cell (where the site was the same) by 0.05 eV (2.3%), and more held layers by 0.06 eV (2.9%), where the percentages are of those energies' mean size.", "method": "Plane-wave PAW DFT in our DFT code. rev-vdW-DF2 made the structures and vibrations, from starts that learned potentials proposed, and r²SCAN+rVV10, optB88-vdW and RPBE are single points on those structures. optB88-vdW is close kin to rev-vdW-DF2, so their agreement shows little, and RPBE has no dispersion, so it binds large fragments too weakly. A star marks what is adsorbed. Each fragment is alone in its cell on a clean face, where a film that grows is crowded and rough. Energies are electronic, with no zero-point energy unless they say so. The slab is Ir150, with its lowest 100 atoms held, in a cell of 1.61 nm² by 32.5 Å, with a dipole correction. Its k-mesh is 2×2 shifted for structures and 3×3 shifted for energies, which are extrapolated from a Gaussian smearing of 0.2 eV. Each energy had a search for lower electronic states. rev-vdW-DF2's also tested for a magnet, and the other methods have spin only where it found one. Wavenumbers are with the slab held still, so by the reduced mass the stretch of a bond to one of its atoms is too low, by up to about half where that atom is much the lighter. Reactants and products are each at their lowest found, and apart, from runs that aren't among those timed here. For a metal complex that any cycle doses, a whole silane, H2, O2, O3 and N2O, that is only among the forms in which it lands from the gas. Atoms count as bonded within 1.22 times the sum of their covalent radii plus 0.1 Å, and hollows of different stacking aren't told apart.", "search": "The learned potential PET-MAD began 18 scans and 40 guesses with the bonds half made, and refined the lowest, which it also tried at 24 other places. Another learned potential climbed from 32 copies of the lowest tops. DFT tried 1 of the lowest paths, and a lower one may exist. Moves between sites and conformers are taken to be faster than the step. One calculator jumped between all these structures, which is the likely cause of any warning on its trajectory's energy.", "known_errors": ["Against 15 barriers of small molecules on Ru, Rh, Ir and NiAl, derived from measurements (three are those of functionals that match molecular beams, one of them RPBE), the mean absolute error was 0.41 eV (46% of the mean size) in rev-vdW-DF2, 0.50 (55%) in r²SCAN+rVV10, 0.35 (39%) in optB88-vdW and 0.16 (18%) in RPBE. On average rev-vdW-DF2 put the 7 from the gas 0.56 eV (77%) too low, the 5 splittings on the surface 0.29 eV (31%) too low and the 3 recombinations 0.28 eV (22%) too high. In rev-vdW-DF2, 29 differences between them of over 0.2 eV (0.87 on average) were 58% off, and 86% had the right sign. So rev-vdW-DF2 missed our pass mark (0.2 eV and 25%, with differences under 50% off and 85% right in sign). RPBE met it. Trends between faces are barely tested. No measured case had a halogen, a precursor or a large ligand, or was on Mo or a silicide.", "In all 26 whole reactions that were checked against tabulated enthalpies (of metal halides, carbonyls and RuO₄), all four methods put the way from the gaseous precursor to the film too far uphill, by a mean 1.6 to 1.9 eV a molecule (47% to 57% of the mean size). Their spread doesn't show this error, and how it's shared among the steps is unknown.", "A random 162 steps were searched again on PET-MAD alone, about three times as hard and from another seed. In rev-vdW-DF2 its top was over 0.1 eV lower (about 14% of a typical barrier) in 24, and that much higher in 11. Only 10 of the lower ones were converged saddles that lead to the products, and those were at most 0.5 eV lower.", "As a test of the program alone, VASP made r²SCAN+rVV10 single points on the same structures for 1099 steps of smaller fragments without spin. Its barriers differed from our DFT code's by a mean 0.004 eV (0.6% of their mean size), and by at most 0.03."], "outcome": "On the lowest proposed path DFT couldn't converge this step's saddle, so the barrier is only an estimate, which may be too high or too low. The top is no stationary point: DFT relaxed it with its reacting coordinates held where PET-MAD's path was highest, and with springs on any other bond within the adsorbate that was about to part. ", "reaction_energy_eV": {"rev-vdW-DF2": 0.23, "r²SCAN+rVV10": 0.35, "optB88-vdW": 0.15, "RPBE": -0.82, "range": "1.17 eV, 302% of their mean size (0.20 eV without RPBE)", "signs": "differ, but only by RPBE's"}, "in_rev-vdW-DF2": {"apart": {"Ir(EtCp)(CO)2*": "Ir to 3 Ir; C to 1 Ir (×5)", "O*": "O to 3 Ir", "Ir(EtCp)(CO)*": "Ir to 3 Ir; C to 1 Ir", "CO2*": "no bond to the slab"}, "at_the_top": {"bonds_to_the_slab_Å": {"Ir1–Ir(s)": [2.56, 2.59, 2.76], "C18–Ir(s)": [1.96], "C20–Ir(s)": [1.9], "O22–Ir(s)": [2.02, 2.03]}, "own_bonds_Å": {"C2–C6": 1.52, "Ir1–C9": 2.28, "C6–C9": 1.5, "Ir1–C10": 2.26, "C9–C10": 1.43, "Ir1–C12": 2.24, "C10–C12": 1.44, "Ir1–C14": 2.24, "C12–C14": 1.42, "Ir1–C16": 2.23, "C9–C16": 1.45, "C14–C16": 1.44, "Ir1–C18": 2.1, "C18–O19": 1.18, "C20–O21": 1.16}, "bader_charge_e": -0.59, "bader_charges_e": {"Ir1": 0.36, "C2": 0.03, "C6": 0.06, "C9": -0.05, "C10": -0.09, "C12": -0.07, "C14": -0.07, "C16": -0.11, "C18": 0.82, "O19": -1.1, "C20": 1.03, "O21": -1.11, "O22": -0.75}, "work_function_eV": {"clean": 5.75, "with_it": 4.9}, "d_band_centre_of_the_bonded_atoms_when_clean_eV": -2.13, "largest_move_of_a_slab_atom_Å": 0.25, "wavenumbers_cm-1": "306i 32 48 55 58 71 78 95 102 128 136 156 213 231 245 294 308 320 334 343 383 419 436 446 459 501 539 548 556 612 748 808 831 838 868 885 915 975 999 1028 1046 1048 1056 1176 1209 1241 1293 1333 1359 1368 1373 1393 1438 1444 1454 1800 1935 2840 2914 2934 2999 3017 3107 3145 3152 3163"}}, "notes": ["Whatever has over nine atoms other than H is in a wider cell than the rest. Each energy is taken against its own cell's clean slab."], "doubts": ["Some of these results are doubtful; see the notes after them."], "notes_on_the_results": {"doubts": ["Ir(EtCp)(CO)2* has a ring that lies on the slab, and holds its Ir by only one carbon, so it's well on the way to splitting."]}, "run_times": ["a search for a fragment's poses with the learned potential PET-MAD (171 atoms): 3,372 s on 16 vCPUs (AMD EPYC).", "a search for a step's saddles with the learned potential PET-MAD (172 atoms): 5,504 s on 16 vCPUs (AMD EPYC).", "rev-vdW-DF2 search for a saddle and its ends in our DFT code, with the learned potential PET-MAD choosing the steps, 2 runs (172 atoms): 2,230 to 15,663 s each on 16 vCPUs (AMD EPYC).", "rev-vdW-DF2 relaxation of a slab in our DFT code (150 atoms): 177 s on 16 vCPUs (AMD EPYC).", "a run of our DFT code that needed more memory, 2 runs (150 to 172 atoms): 257 to 344 s each on 16 vCPUs (AMD EPYC).", "rev-vdW-DF2 single point on a slab in our DFT code, with a search for lower electronic states, 2 runs (150 to 172 atoms): 979 to 1,015 s each on 32 vCPUs (AMD EPYC).", "r²SCAN+rVV10 single point on a slab in our DFT code, with a search for lower electronic states, 2 runs (150 to 172 atoms): 796 to 1,319 s each on 16 vCPUs (AMD EPYC, Intel Xeon).", "optB88-vdW single point on a slab in our DFT code, with a search for lower electronic states, 2 runs (150 to 172 atoms): 234 to 244 s each on 16 vCPUs (AMD EPYC).", "RPBE single point on a slab in our DFT code, with a search for lower electronic states, 2 runs (150 to 172 atoms): 158 to 317 s each on 16 vCPUs (AMD EPYC).", "rev-vdW-DF2 single point on a slab in our DFT code, with a search for lower electronic states (150 atoms): 92 s on 16 vCPUs (AMD EPYC).", "searches for saddles and their ends with a learned potential, and not DFT (172 atoms): 30 s on one shared H100.", "rev-vdW-DF2 force constants of an adsorbate by finite differences in our DFT code, 4 runs (172 atoms): 1,966 to 2,608 s each on 16 vCPUs (AMD EPYC)."]}